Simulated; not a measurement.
{"film": "W", "face": "W(110)", "precursor": "W(CH3)6", "co_reactants": ["O2", "NH3"], "about": "A calculated cycle of thermal atomic layer deposition (ALD), in growth on one face of the film itself, so it says nothing of nucleation on another material. Its values are calculated, and use a measurement only where they say so. The precursor and the process may never have been tried, and volatility wasn't calculated. * marks an adsorbed species, (g) a gas and (s) a solid. Formulas show which atoms are joined, and no multiple bonds.", "caveat": "In rev-vdW-DF2's tests of this slab with Cl, CO and an adatom, a finer k-mesh than the energies' moved an energy of adsorption by up to 0.04 eV (2.1%), a wider cell (where the site was the same) by 0.010 eV (0.5%), and more held layers by 0.02 eV (0.8%), where the percentages are of those energies' mean size.", "series": ["Thermal ALD on W(110) with O2 and then NH3, in which the metal's precursor changes", "Thermal ALD on W(110) from W(CH3)6, in which the co-reactant changes", "Thermal ALD from W(CH3)6 and O2 and then NH3, in which the film or its face changes"], "conditions": "W(CH3)6 at 10 Pa for 2 s, then O2 at 100 Pa for 10 s, then NH3 at 100 Pa for 10 s, each followed by 5 s in vacuum.", "method": {"slab": "The slab was cut from the crystal at rev-vdW-DF2's lattice (a = 3.172 Å), and is 6.7 Å thick, with its lowest 50% of atoms held.", "dft": "Plane-wave PAW DFT in our DFT code. Each adsorbed fragment and each step was calculated alone on a slab about 11 to 14 Å wide. Learned potentials proposed poses and paths, and rev-vdW-DF2 gave the structures and the adsorbates' harmonic vibrations. r²SCAN+rVV10, optB88-vdW and RPBE are single points on those. optB88-vdW is close kin to rev-vdW-DF2, so their agreement shows little. RPBE has no dispersion, and can leave a molecule unbound on those structures, which acts as a false barrier to its landing, so its kinetics means little for bulky precursors.", "network": "The steps were listed by rule: the loss of each ligand, the scissions of small fragments, chosen transfers of H and of ligands, and the ways to volatile products. A step outside that list may be faster. A metal complex or silane that any of our cycles doses is taken only in the pose in which it lands, even where a step makes it on the face. Some have a form that is lower by 0.2 to about 2 eV, so such a step can be far too slow. No step here joins C* to C2*, which can matter. ", "rates": "Harmonic transition-state theory, on the adsorbates' own modes less a saddle's lowest, with those under 50 cm⁻¹ raised to that, and ideal gases with their full entropy. There's no tunnelling, and equivalent paths count once. Diffusion and a molecule's landing in its adsorbed state are assumed to have no barrier. An atom joins or leaves a solid, with no barrier, as a bare adatom. On a flat face a lone one usually lies well above the solid, so the last ligand may leave more easily at a real step or island. A metal atom can also do so with one of the face's O, as at a kink, and in a further run with one halogen. Either can give etching, which may or may not be real. Where DFT's layers of a compound film's own elements, or of Al or Zn, gather into islands, atoms also pass straight between those and the solids, which can speed etching as well as growth, though a step's values are a lone adatom's. Other atoms first have to leave theirs.", "simulation": "Our own mean-field rate equations, with 15 sites a nm² and nothing fitted to measurements, ran from the clean face for up to 100 cycles. Residues can go on building up for thousands, so even a growth that isn't marked as still changing may later fall, or stop. By-products never return, one with a metal, Si or B but no C or H leaves no faster than its vapour pressure in that functional allows (where it isn't also a reactant, and the calculated solids and 100 Pa of O2 can make it up; RPBE's is often many powers of ten above the others', and can give false etching), and the face keeps its structure. In a cycle, residues stay on top and block the face, and a solid that their chemical potentials favour is only noted. The precursor was also run by itself, on the steps that all its cycles on this face share, and once more with its metal's carbides, nitrides, oxides and phosphides free to grow and one atomic layer of the film within reach. Any carbon of its own can also become graphite, with no barrier, in a third such run, and in no other. In those three its own O, and its N except on a nitride, are crowded as its other fragments are. No other solid has a surface of its own, so the model can miss the growth of an oxide that ends a real window. The cycles ended sooner only where they repeated exactly, or were very slow to integrate. Any others are marked as still changing if their deposit varied by over 5% plus 0.005 atoms a nm² in the last 30, unless they swing. A swing's mean can depend on the time steps. Bare foreign adatoms that are under 1e-20 a site name no solid, unless the face also holds islands of them, or bare carbon chains.", "crowding": "A fragment's binding weakens as in DFT's layers of it, or of one with the same two or more atoms other than H, and steeply beyond the densest, which a small cell can make too sharp for a large ligand. Any other, and NH3, is raised by the layer's spreading pressure times its van der Waals footprint, and if it's volatile by at most its binding. Any attraction in DFT's layers is left out, unless single atoms gather into islands. A gas with a calculated vapour pressure counts as volatile above 1e-4 Pa, a sharp switch that can itself start or stop the growth. Only this cycle's own layers lend their curves, so another cycle on this face may crowd the same fragment differently. A molecule that may lie on top of the layer takes almost no room, so one that evaporates slowly can pile up past a layer. A metal complex's saddle is raised as its reactants are, and any other by the mean of its two sides. There are no hydrogen bonds between unlike species, so NH3 and H2O are hindered too much. In 5678 of our rev-vdW-DF2 calculations of a fragment or a saddle in a layer of another, made after this rule was chosen, the mean rise was 0.52 eV, and 0.80 eV by this rule, whose mean error was 0.50 eV (77% of the rises' mean size). 40% of those layers were of O, CO, Cl or F, and 75% on pure metals. A full layer can jam, since a step's products need their whole size in it, which can give a false lack of growth. Growth can be very sensitive to those sizes: making one residue 7% smaller cut one cycle's a hundredfold, and giving fragments that differ only in H their own sizes, in place of one, moved some onsets by over 200 K, in several functionals alike. The model also assumes that H crowds only H, that bare metal atoms crowd only each other, that a co-reactant's own O, N, halogen, Si, B, Al or Zn species crowd only each other (but for O beside a halide or oxide precursor), and that all the rest crowd each other. In DFT's layers those groups do crowd each other. The assumption stands in for a real layer's defects and for reactions on top of it, so the groups' amounts can add up to more than a real face holds. One further run has a single group."}, "checks_against_measurements": ["This model missed our pass mark against published processes (70% of each outcome right, and temperatures within 50 K, better than guessing their median and 75% in order). So did an earlier version, whose cases guided its changes. It ran at its own doses, on flat faces, and is fitted to no case, but wasn't built blind to any. Growth counted, self-limited or not, at any temperature that the paper tried, unless one foreign solid stayed favoured. The figures are rev-vdW-DF2's. Its new cases are too few for a pass. Of 6 processes that grew the metal, it grew it in 3, but all of those are just old cases with one more dose. In 6 that grew an oxide or a nitride, it grew no metal, but nothing else either. For 7 precursors, its temperatures of decomposition were a mean 219 K from the published ones (42% of the absolute temperature; +162 K with its sign), or 120 K (23%; +40 K) if their carbon can become graphite, against 85 K for guessing their median. Many of the published ones are only upper bounds, and one is disputed. On the old cases, which are no test of the changes, it grew the metal in 19 of the 24 that did (RPBE in 4, and rev-vdW-DF2 in 2 if every adsorbate crowds every other), and wrongly in 3 of the 11 that didn't. It was off by 78 K (16%; +58 K) in 18 lowest reported temperatures of growth, against 47 K for guessing, and by 267 K (50%; +255 K) in 8 of decomposition, or 126 K (24%; +37 K) with graphite, against 86 K. Temperatures outside 50 to 650 °C count as those ends, and without graphite 9 of the 15 precursors didn't decompose below 650 °C. Most of the processes that grew the metal burn the ligands of Ru, Rh or Ir, and none confirms the model's growth from a chloride, or of a silicide or an aluminide.", "The model also missed our pass mark on published processes for Co, Cu, Ni, Pt, W and four nitrides, with no silicide or aluminide among them. They were listed beforehand, but the model was then changed after runs on closely related cycles, and a few weren't calculated. In rev-vdW-DF2 it grew the metal in 13 of 15 that did (7 if every adsorbate crowds every other, and 4 in RPBE), though two of those were only a Cu precursor's own decomposition. The count stayed at 13 until more of nitrogen's steps were added, which made it 14, but that came after these results had been seen, so the gain is no test. It grew the metal in just 2 of 12 more that had been set aside as poorer tests. It grew a conducting nitride in 2 of 10 that did, and only from 450 °C. Of 28 that gave an oxide, another nitride or nothing, it wrongly grew the conductor in 11 (4 with that crowding), and nothing in 14. With O₂ or O₃ as the only co-reactant, all 12 processes of Co, Cu, Ni and W really gave oxides, but it gave the metal in 7. It was off by a mean 122 K (23% of the absolute temperature; +89 K with its sign) in 11 lowest reported temperatures of growth, most of all on the nitrides, against 79 K for guessing their median. In 11 temperatures of decomposition, many only bounds and none on Cu or Ni, it was off by 264 K (51%; +264 K), or 135 K (26%; +84 K) with graphite, against 66 K. Those figures count as 650 °C the 2 that didn't grow below that, and the 7 that didn't decompose (1 with graphite).", "Against the tabulated enthalpies of 26 whole reactions of 12 precursors (halides, carbonyls and RuO₄), for each molecule of precursor, the mean absolute error was 1.57 eV (47% of the mean size) in rev-vdW-DF2, 1.59 (47%) in r²SCAN+rVV10, 1.94 (57%) in optB88-vdW and 1.76 (52%) in RPBE. Every one was too far uphill in every method, so the methods' spread doesn't show this error. VASP repeated three of them in all but RPBE, and was a further 0.05 to 0.36 eV uphill (2% to 13% of the error). In rev-vdW-DF2, 93 differences between them of over 0.3 eV (5.1 on average) were 15% off, and 95% had the right sign. So rev-vdW-DF2 missed our pass mark (0.5 eV and 15%). For 3 that burn two precursors' ligands, the mean absolute error was 5.53 eV (8.9% of the mean size) in rev-vdW-DF2, 4.46 (7.1%) in r²SCAN+rVV10, 5.67 (9.1%) in optB88-vdW and 4.88 (7.8%) in RPBE. So rev-vdW-DF2 missed our pass mark (the same).", "Against 15 barriers of small molecules on Ru, Rh, Ir and NiAl, derived from measurements (three are those of functionals that match molecular beams, one of them RPBE), the mean absolute error was 0.41 eV (46% of the mean size) in rev-vdW-DF2, 0.50 (55%) in r²SCAN+rVV10, 0.35 (39%) in optB88-vdW and 0.16 (18%) in RPBE. On average rev-vdW-DF2 put the 7 from the gas 0.56 eV (77%) too low, the 5 splittings on the surface 0.29 eV (31%) too low and the 3 recombinations 0.28 eV (22%) too high. In rev-vdW-DF2, 29 differences between them of over 0.2 eV (0.87 on average) were 58% off, and 86% had the right sign. So rev-vdW-DF2 missed our pass mark (0.2 eV and 25%, with differences under 50% off and 85% right in sign). RPBE met it. Trends between faces are barely tested. No measured case had a halogen, a precursor or a large ligand, or was on Mo or a silicide.", "Against 9 binding energies of H, O and small molecules on Ru, Rh and Ir, derived from measurements, the mean absolute error was 0.33 eV (29% of the mean size) in rev-vdW-DF2, 0.49 (43%) in r²SCAN+rVV10, 0.33 (29%) in optB88-vdW and 0.29 (25%) in RPBE. In rev-vdW-DF2, all of them were too strong. RPBE's error is mostly that of NH₃ and two alkanes, which it binds too weakly or not at all. In rev-vdW-DF2, 7 differences between them of over 0.2 eV (0.61 on average) were 25% off, and 100% had the right sign. So rev-vdW-DF2 missed our pass mark (0.2 eV and 25%, with differences under 50% off and 85% right in sign). Trends between faces are barely tested. No measured case had a halogen, a precursor or a large ligand, or was on Mo or a compound."], "this_network": {"fragments": 62, "steps": {"with a saddle": 117, "with no saddle on their lowest proposed path": 1, "with an estimated top": 3}, "layers": 16}, "how_steps_are_given": "Each functional's list is the reaction energy and the barrier (electronic, in eV), and log10 of the rate constant per second at 200, 300 and 400 °C. All are for the bare face, and count from reactants that lie apart, so crowding changes them. A rate is the constant times each reactant's coverage, and a landing's is for one site at its dose's pressure. The bonds and the prefactor are rev-vdW-DF2's, and the prefactor goes with the electronic barrier at 300 °C. The lists of fastest steps rank only scissions, chosen transfers and desorption, and not additions or most other reverse steps, which may be faster.", "cycle": {"simulation": "rev-vdW-DF2's at 300 °C", "outcome": "self-limited growth", "its last cycle's balance for each W atom, to two figures, without traces but with side reactions, which an endless supply of gas can make huge": "W(CH3)6(g) + 6 O2(g) → W(s) + 6 CO2(g) + 9 H2(g)", "route": "One closed route along that cycle's net flows, for one unit of W. Others run beside it, so its net reaction needn't be the balance. On balance this route takes up no NH3.", "net": {"reaction": "W(CH3)6(g) + 6 O2(g) → W(s) + 6 CO2(g) + 9 H2(g)", "electronic energy, and free energy at 200, 300 and 400 °C with each gas at 1 bar, in eV": {"rev-vdW-DF2": [-24.44, -29.94, -30.81, -31.7], "r²SCAN+rVV10": [-23.36, -28.85, -29.73, -30.62], "optB88-vdW": [-24.39, -29.88, -30.75, -31.65], "RPBE": [-24.02, -29.52, -30.39, -31.28]}, "agreement": "The functionals agree on the sign at 300 °C, where they differ by up to 1.08 eV, or 4% of its mean size.", "by_other_methods": {"about": "Enthalpy at 298 K, partly from measurement. The gases and the solid's free atoms are in each method, in Gaussians, with rev-vdW-DF2's vibrations. The atoms condense by their elements' measured enthalpies of sublimation (CRC Handbook, 2000), and a compound forms from its elements in rev-vdW-DF2. It has no spin–orbit coupling, whose lowering of a heavy atom would put deposition further downhill. No rate or simulation uses it. Against the tabulated enthalpies of 12 reductions of gaseous halides and oxides by H₂, the mean absolute error was 0.46 eV (20% of the mean size) in ωB97M-V, 0.55 (23%) in ωB97M(2) and 0.35 (15%) in CCSD(T). So ωB97M-V missed our pass mark (0.5 eV and 15%). On the 26 reactions by which the slabs' methods were checked, the mean absolute error was 0.72 eV (21% of the mean size) in ωB97M-V, 0.85 (25%) in ωB97M(2) and 0.32 (9.4%) in CCSD(T). On the 3 that burn ligands, the mean absolute error was 1.68 eV (2.7% of the mean size) in ωB97M-V, 1.68 (2.7%) in ωB97M(2) and 0.32 (2.1%) in CCSD(T) (on the 1 that gave a value). No scored case had Rh or Ir.", "enthalpy_at_25_°C_eV": {"CCSD(T)": -26.93, "ωB97M-V": -26.46, "ωB97M(2)": -26.26}}}, "doses": [{"dose": "W(CH3)6", "sum": "W(CH3)6(g) → W(s) + 9 H2(g) + 3 C2*", "steps": [{"step": "W(CH3)6(g) → W(CH3)6*", "rev-vdW-DF2": [-0.84, 0.0, 3.7, 3.6, 3.6], "r²SCAN+rVV10": [-1.05, 0.0, 3.7, 3.6, 3.6], "optB88-vdW": [-0.88, 0.0, 3.7, 3.6, 3.6], "RPBE": [0.32, 0.32, -3.2, -2.5, -2.0]}, {"step": "W(CH3)6* → W(CH3)5* + CH3*", "rev-vdW-DF2": [-4.26, 0.04, 11.7, 11.7, 11.8], "r²SCAN+rVV10": [-4.71, 0.02, 12.0, 12.0, 12.0], "optB88-vdW": [-3.77, 0.09, 11.2, 11.3, 11.4], "RPBE": [-3.08, 0.17, 10.4, 10.6, 10.8], "bonds_at_the_saddle": "W–C 2.31 Å", "log10_prefactor": 12.1}, {"step": "W(CH3)5* → W(CH3)4* + CH3*", "note": "Its lowest proposed path had no saddle. Any further barrier is the height of a pose on that path over the lowest one.", "rev-vdW-DF2": [-0.69, 0.07, 12.4, 12.5, 12.6], "r²SCAN+rVV10": [-0.83, 0.05, 12.6, 12.6, 12.7], "optB88-vdW": [-0.68, 0.04, 12.6, 12.7, 12.7], "RPBE": [-0.68, 0.0, 13.0, 13.0, 13.0], "log10_prefactor": 13.1}, {"step": "W(CH3)4* → W(CH3)3* + CH3*", "rev-vdW-DF2": [-0.65, 0.05, 12.5, 12.6, 12.7], "r²SCAN+rVV10": [-0.73, 0.03, 12.7, 12.8, 12.8], "optB88-vdW": [-0.64, 0.06, 12.5, 12.5, 12.6], "RPBE": [-0.88, 0.04, 12.6, 12.7, 12.7], "bonds_at_the_saddle": "W–C 2.95 Å", "log10_prefactor": 13.0}, {"step": "W(CH3)3* → W(CH3)2* + CH3*", "rev-vdW-DF2": [-0.95, 0.19, 10.7, 11.0, 11.3], "r²SCAN+rVV10": [-1.1, 0.2, 10.6, 10.9, 11.2], "optB88-vdW": [-0.83, 0.18, 10.8, 11.1, 11.4], "RPBE": [-0.74, 0.22, 10.4, 10.8, 11.1], "bonds_at_the_saddle": "W–C 2.71 Å", "log10_prefactor": 12.7}, {"step": "W(CH3)2* → W(CH2)(CH3)* + H*", "rev-vdW-DF2": [-0.2, 0.4, 10.0, 10.6, 11.0], "r²SCAN+rVV10": [-0.32, 0.43, 9.7, 10.3, 10.8], "optB88-vdW": [-0.07, 0.43, 9.7, 10.3, 10.8], "RPBE": [-0.02, 0.44, 9.6, 10.2, 10.7], "bonds_at_the_saddle": "C–H 1.62 Å", "log10_prefactor": 14.1}, {"step": "W(CH2)(CH3)* → W(CH3)* + CH2*", "rev-vdW-DF2": [0.05, 0.59, 8.0, 9.2, 10.0], "r²SCAN+rVV10": [0.03, 0.58, 8.1, 9.3, 10.1], "optB88-vdW": [-0.04, 0.51, 8.9, 9.9, 10.6], "RPBE": [-0.25, 0.35, 10.6, 11.3, 11.8], "bonds_at_the_saddle": "W–C 2.98 Å", "log10_prefactor": 14.4}, {"step": "W(CH3)* → W(CH2)* + H*", "rev-vdW-DF2": [-0.41, 0.39, 8.5, 9.0, 9.4], "r²SCAN+rVV10": [-0.53, 0.47, 7.7, 8.3, 8.8], "optB88-vdW": [-0.24, 0.49, 7.5, 8.1, 8.6], "RPBE": [0.02, 0.7, 5.2, 6.3, 7.1], "bonds_at_the_saddle": "C–H 1.56 Å", "log10_prefactor": 12.5}, {"step": "W(CH2)* → W* + CH2*", "rev-vdW-DF2": [-0.39, 0.22, 10.5, 10.8, 11.1], "r²SCAN+rVV10": [-0.41, 0.2, 10.6, 11.0, 11.2], "optB88-vdW": [-0.41, 0.21, 10.5, 10.9, 11.2], "RPBE": [-0.43, 0.22, 10.4, 10.8, 11.1], "bonds_at_the_saddle": "W–C 3.13 Å", "log10_prefactor": 12.8}, {"step": "CH3* → CH2* + H*", "times": "4", "rev-vdW-DF2": [-0.43, 0.58, 8.4, 9.3, 10.0], "r²SCAN+rVV10": [-0.52, 0.62, 8.0, 8.9, 9.6], "optB88-vdW": [-0.39, 0.6, 8.1, 9.1, 9.7], "RPBE": [-0.39, 0.62, 8.0, 9.0, 9.7], "bonds_at_the_saddle": "C–H 1.69 Å", "log10_prefactor": 14.4}, {"step": "CH2* → CH* + H*", "times": "6", "rev-vdW-DF2": [-0.88, 0.18, 11.9, 12.1, 12.2], "r²SCAN+rVV10": [-1.08, 0.09, 12.8, 12.9, 12.9], "optB88-vdW": [-0.86, 0.22, 11.4, 11.7, 11.9], "RPBE": [-0.92, 0.15, 12.2, 12.3, 12.5], "bonds_at_the_saddle": "C–H 1.46 Å", "log10_prefactor": 13.7}, {"step": "CH* → C* + H*", "times": "6", "rev-vdW-DF2": [0.11, 1.28, 0.6, 2.8, 4.4], "r²SCAN+rVV10": [0.01, 1.27, 0.7, 2.9, 4.4], "optB88-vdW": [0.17, 1.33, 0.1, 2.3, 4.0], "RPBE": [0.25, 1.32, 0.2, 2.5, 4.1], "bonds_at_the_saddle": "C–H 1.58 Å", "log10_prefactor": 14.1}, {"step": "2 C* → C2*", "times": "3", "rev-vdW-DF2": [-0.17, 1.71, -4.8, -1.7, 0.5], "r²SCAN+rVV10": [-0.07, 1.87, -6.5, -3.1, -0.7], "optB88-vdW": [-0.24, 1.65, -4.1, -1.1, 1.0], "RPBE": [-0.37, 1.5, -2.5, 0.2, 2.2], "bonds_at_the_saddle": "C–C 2.04 Å", "log10_prefactor": 13.4}, {"step": "2 H* → H2*", "times": "9", "rev-vdW-DF2": [1.03, 1.07, 2.5, 4.6, 6.0], "r²SCAN+rVV10": [1.21, 1.23, 0.6, 3.0, 4.8], "optB88-vdW": [1.0, 1.05, 2.8, 4.7, 6.1], "RPBE": [1.01, 1.06, 2.7, 4.7, 6.1], "bonds_at_the_saddle": "H–H 1.05 Å", "log10_prefactor": 14.0}, {"step": "H2* → H2(g)", "times": "9", "rev-vdW-DF2": [0.43, 0.43, 10.3, 11.0, 11.5], "r²SCAN+rVV10": [0.58, 0.58, 8.8, 9.7, 10.4], "optB88-vdW": [0.37, 0.37, 11.0, 11.5, 11.9], "RPBE": [0.25, 0.25, 12.2, 12.6, 12.8], "log10_prefactor": 14.8}, {"step": "W* → W(s)", "reaction_energy_eV": {"rev-vdW-DF2": -1.3, "r²SCAN+rVV10": -1.36, "optB88-vdW": -1.22, "RPBE": -1.2}}]}, {"dose": "O2", "sum": "6 O2(g) + 3 C2* → 6 CO2(g)", "steps": [{"step": "O2(g) → O2*", "times": "6", "rev-vdW-DF2": [-1.62, 0.0, 5.2, 5.1, 5.1], "r²SCAN+rVV10": [-1.41, 0.0, 5.2, 5.1, 5.1], "optB88-vdW": [-1.65, 0.0, 5.2, 5.1, 5.1], "RPBE": [-1.17, 0.0, 5.2, 5.1, 5.1]}, {"step": "O2* → 2 O*, with no saddle by assumption", "times": "6", "note": "Many starts of O2* fell apart as they relaxed on the learned potential PET-MAD, so the simulation lets it split and rejoin with no saddle, beside any path that has one. DFT didn't test that.", "reaction_energy_eV": {"rev-vdW-DF2": -6.97, "r²SCAN+rVV10": -7.58, "optB88-vdW": -6.98, "RPBE": -6.43}}, {"step": "C2* + O* → CCO*", "times": "3", "rev-vdW-DF2": [2.29, 2.89, -17.4, -12.1, -8.3], "r²SCAN+rVV10": [2.57, 3.2, -20.7, -14.8, -10.6], "optB88-vdW": [2.31, 2.9, -17.4, -12.1, -8.3], "RPBE": [2.12, 2.87, -17.2, -11.9, -8.1], "bonds_at_the_saddle": "C–O 1.58 Å", "log10_prefactor": 13.4}, {"step": "CCO* → CO* + C*", "times": "3", "rev-vdW-DF2": [-0.27, 0.83, 4.9, 6.5, 7.6], "r²SCAN+rVV10": [-0.43, 0.89, 4.3, 6.0, 7.1], "optB88-vdW": [-0.26, 0.77, 5.6, 7.0, 8.0], "RPBE": [-0.22, 0.62, 7.2, 8.3, 9.2], "bonds_at_the_saddle": "C–C 1.76 Å", "log10_prefactor": 13.8}, {"step": "C* + O* → CO*", "times": "3", "rev-vdW-DF2": [1.85, 2.49, -13.0, -8.4, -5.2], "r²SCAN+rVV10": [2.06, 2.76, -15.9, -10.8, -7.2], "optB88-vdW": [1.81, 2.45, -12.6, -8.0, -4.9], "RPBE": [1.53, 2.36, -11.6, -7.2, -4.2], "bonds_at_the_saddle": "C–O 1.88 Å", "log10_prefactor": 13.5}, {"step": "CO* + O* → CO2*", "times": "6", "rev-vdW-DF2": [1.52, 1.69, -5.3, -2.2, 0.0], "r²SCAN+rVV10": [1.7, 1.89, -7.4, -3.9, -1.4], "optB88-vdW": [1.53, 1.68, -5.2, -2.1, 0.1], "RPBE": [1.56, 1.71, -5.5, -2.4, -0.1], "bonds_at_the_saddle": "C–O 1.69 Å", "log10_prefactor": 12.7}, {"step": "CO2* → CO2(g)", "times": "6", "rev-vdW-DF2": [1.63, 1.63, -0.7, 2.3, 4.4], "r²SCAN+rVV10": [1.89, 1.89, -3.5, 0.0, 2.4], "optB88-vdW": [1.58, 1.58, -0.2, 2.7, 4.7], "RPBE": [0.7, 0.7, 9.2, 10.4, 11.3], "log10_prefactor": 16.6}]}]}, "competing_reactions": {"fastest_steps_of_each_reactant_and_ligand": {"W(CH3)6*": [{"step": "W(CH3)6* → W(CH3)5* + CH3*", "values": "as above"}, {"step": "W(CH3)6* → W(CH2)(CH3)5* + H*", "rev-vdW-DF2": [-3.23, 0.41, 9.3, 9.9, 10.2], "r²SCAN+rVV10": [-3.65, 0.43, 9.1, 9.7, 10.1], "optB88-vdW": [-2.73, 0.47, 8.7, 9.3, 9.8], "RPBE": [-1.92, 0.58, 7.5, 8.3, 9.0], "bonds_at_the_saddle": "C–H 1.49 Å", "log10_prefactor": 13.5}, {"step": "W(CH3)6* + H* → W(CH3)5* + CH4*", "note": "Its top isn't a converged saddle, but is held where a learned potential's was. In DFT further bonds parted beyond its top.", "rev-vdW-DF2": [-3.4, 0.3, 9.3, 9.8, 10.2], "r²SCAN+rVV10": [-3.56, 0.31, 9.2, 9.7, 10.1], "optB88-vdW": [-3.08, 0.32, 9.1, 9.7, 10.1], "RPBE": [-2.66, 0.39, 8.3, 9.0, 9.5], "log10_prefactor": 12.5}, {"step": "W(CH3)6* → W(CH3)6(g)", "rev-vdW-DF2": [0.84, 0.84, 7.5, 9.0, 10.0], "r²SCAN+rVV10": [1.05, 1.05, 5.2, 7.1, 8.4], "optB88-vdW": [0.88, 0.88, 7.1, 8.7, 9.7], "RPBE": [-0.32, 0.0, 13.0, 13.1, 13.1], "log10_prefactor": 16.4}], "O2*": [{"step": "O2* → 2 O*, with no saddle by assumption", "values": "as above"}, {"step": "O2* → 2 O*", "rev-vdW-DF2": [-6.97, 0.11, 11.4, 11.6, 11.7], "r²SCAN+rVV10": [-7.58, 0.09, 11.6, 11.8, 11.9], "optB88-vdW": [-6.98, 0.1, 11.5, 11.6, 11.8], "RPBE": [-6.43, 0.18, 10.6, 10.9, 11.2], "bonds_at_the_saddle": "O–O 1.30 Å", "log10_prefactor": 12.5}, {"step": "O2* → O2(g)", "rev-vdW-DF2": [1.62, 1.62, -0.9, 2.0, 4.0], "r²SCAN+rVV10": [1.41, 1.41, 1.3, 3.8, 5.5], "optB88-vdW": [1.65, 1.65, -1.2, 1.7, 3.7], "RPBE": [1.17, 1.17, 3.9, 5.9, 7.3], "log10_prefactor": 16.2}], "NH3*": [{"step": "NH3* + N* → NH2* + NH*", "rev-vdW-DF2": [-0.66, 0.54, 7.7, 8.4, 8.9], "r²SCAN+rVV10": [-0.66, 0.58, 7.2, 8.0, 8.6], "optB88-vdW": [-0.64, 0.56, 7.4, 8.2, 8.7], "RPBE": [-0.48, 0.65, 6.5, 7.4, 8.1], "bonds_at_the_saddle": "N–H 1.23 Å, N–H 1.42 Å", "log10_prefactor": 13.1}, {"step": "NH3* → NH2* + H*", "rev-vdW-DF2": [-0.87, 0.86, 4.8, 6.1, 7.0], "r²SCAN+rVV10": [-1.01, 0.85, 4.9, 6.1, 7.0], "optB88-vdW": [-0.84, 0.92, 4.1, 5.5, 6.5], "RPBE": [-0.72, 1.0, 3.3, 4.8, 5.9], "bonds_at_the_saddle": "N–H 1.33 Å", "log10_prefactor": 13.6}, {"step": "NH3* → NH3(g)", "rev-vdW-DF2": [1.21, 1.21, 3.5, 5.5, 6.9], "r²SCAN+rVV10": [1.33, 1.33, 2.2, 4.4, 6.0], "optB88-vdW": [1.2, 1.2, 3.6, 5.6, 7.0], "RPBE": [0.76, 0.76, 8.3, 9.5, 10.3], "log10_prefactor": 16.2}], "CH3*": [{"step": "CH3* → CH2* + H*", "values": "as above"}, {"step": "CH3* + O* → CH2* + OH*", "rev-vdW-DF2": [0.86, 1.4, -0.7, 1.7, 3.4], "r²SCAN+rVV10": [0.89, 1.47, -1.5, 1.0, 2.8], "optB88-vdW": [0.88, 1.46, -1.4, 1.1, 2.9], "RPBE": [0.9, 1.45, -1.3, 1.2, 3.0], "bonds_at_the_saddle": "C–H 1.59 Å, H–O 1.21 Å", "log10_prefactor": 14.0}, {"step": "CH3* → CH3(g)", "rev-vdW-DF2": [2.71, 2.71, -11.5, -6.5, -3.1], "r²SCAN+rVV10": [2.76, 2.76, -11.9, -6.9, -3.4], "optB88-vdW": [2.58, 2.58, -10.0, -5.3, -2.1], "RPBE": [2.09, 2.09, -4.8, -1.1, 1.5], "log10_prefactor": 17.3}]}, "the_precursor_alone": {"about": "One dose and purge of the precursor on the clean face at 400 °C, in rev-vdW-DF2's simulation.", "gases_given_off_less_taken_up_per_nm2": {"H2(g)": 21, "W(CH3)6(g)": -2.3, "CH4(g)": 0.006}, "left_on_each_nm2": {"C2*": 7.0}, "one_of_its_routes": "W(CH3)6(g) → W(s) + 9 H2(g) + 3 C2*", "steps": [{"step": "W(CH3)6(g) → W(CH3)6*", "values": "as above"}, {"step": "W(CH3)6* → W(CH3)5* + CH3*", "values": "as above"}, {"step": "W(CH3)5* → W(CH3)4* + CH3*", "values": "as above"}, {"step": "W(CH3)4* → W(CH3)3* + CH3*", "values": "as above"}, {"step": "W(CH3)3* → W(CH3)2* + CH3*", "values": "as above"}, {"step": "W(CH3)2* → W(CH2)(CH3)* + H*", "values": "as above"}, {"step": "W(CH2)(CH3)* → W(CH3)* + CH2*", "values": "as above"}, {"step": "W(CH3)* → W(CH2)* + H*", "values": "as above"}, {"step": "W(CH2)* → W* + CH2*", "values": "as above"}, {"step": "CH3* → CH2* + H*", "times": "4", "values": "as above"}, {"step": "CH2* → CH* + H*", "times": "6", "values": "as above"}, {"step": "CH* → C* + H*", "times": "6", "values": "as above"}, {"step": "2 C* → C2*", "times": "3", "values": "as above"}, {"step": "2 H* → H2*", "times": "9", "values": "as above"}, {"step": "H2* → H2(g)", "times": "9", "values": "as above"}, {"step": "W* → W(s)", "values": "as above"}]}, "by_thermodynamics": {"about": "Each reactant's most favourable overall reaction by itself or with the film, whatever its rate, among the calculated solids and this network's gases, by rev-vdW-DF2's free energy at 300 °C.", "W(CH3)6": {"reaction": "5 W(s) + W(CH3)6(g) → 6 WC(s) + 9 H2(g)", "electronic energy, and free energy at 200, 300 and 400 °C with each gas at 1 bar, in eV": {"rev-vdW-DF2": [-3.92, -9.65, -10.49, -11.33], "r²SCAN+rVV10": [-2.99, -8.71, -9.55, -10.39], "optB88-vdW": [-3.48, -9.2, -10.04, -10.88], "RPBE": [-1.57, -7.3, -8.13, -8.98]}, "agreement": "The functionals agree on the sign at 300 °C, where they differ by up to 2.36 eV, or 25% of its mean size."}, "O2": {"reaction": "0.7234 W(s) + O2(g) → 0.04255 W17O47(s)", "electronic energy, and free energy at 200, 300 and 400 °C with each gas at 1 bar, in eV": {"rev-vdW-DF2": [-6.19, -5.28, -5.1, -4.92], "r²SCAN+rVV10": [-6.32, -5.42, -5.24, -5.06], "optB88-vdW": [-6.47, -5.56, -5.38, -5.2], "RPBE": [-5.42, -4.51, -4.33, -4.15]}, "agreement": "The functionals agree on the sign at 300 °C, where they differ by up to 1.05 eV, or 21% of its mean size."}, "NH3": {"reaction": "2 W(s) + NH3(g) → W2N(s) + 3/2 H2(g)", "electronic energy, and free energy at 200, 300 and 400 °C with each gas at 1 bar, in eV": {"rev-vdW-DF2": [0.04, -0.4, -0.43, -0.46], "r²SCAN+rVV10": [0.22, -0.22, -0.25, -0.29], "optB88-vdW": [-0.04, -0.48, -0.51, -0.54], "RPBE": [0.71, 0.27, 0.24, 0.21]}, "agreement": "The functionals disagree on the sign at 300 °C, where they differ by up to 0.75 eV, or 210% of its mean size."}}, "decomposition_in_the_gas": {"method": "Single points in Gaussian bases in our DFT code, on PBE0-D3(BJ) structures, for the single steps that a search with the learned potential OrbMol-v2 found likeliest. Saddles have transition-state theory's rates, and bonds that break without one a ceiling, from rejoining at every collision. The rates are for 10 Pa of the vapour in 100 Pa of N2, and are forward ones alone, so less is lost where the products rejoin. Surfaces, chains and routes of several steps aren't counted, and can be far faster. Against 5 measured rates of silanes' and aluminium alkyls' eliminations at high pressure, the rates were off by a mean factor of 18.1 in ωB97M-V, 19.8 in PBE0-D3(BJ) and 86.0 in r²SCAN-D4. As free-energy barriers, in ωB97M-V, 8 differences between them of over 0.2 eV (0.68 on average) were 29% off, and 100% had the right sign. So ωB97M-V missed our pass mark (tenfold, with differences under 50% off and 85% right in sign). No transition metal's rate was checked, nor the slowing at low pressure. These rates aren't in the simulation.", "W(CH3)6": {"fastest_at_400_°C": "W(CH3)6 → W(CH3)5 + CH3", "log10 of a ceiling on the calculated channels' forward rate per second at 200, 300 and 400 °C": {"ωB97M-V": [3.1, 5.5, 6.3], "PBE0-D3(BJ)": [3.7, 5.7, 6.4], "r²SCAN-D4": [4.3, 5.9, 6.5], "ωB97M(2)": [1.8, 4.8, 6.1], "CCSD(T)": [2.6, 5.3, 6.2]}}, "O2": {"fastest_at_400_°C": "O2 → 2 O", "log10 of a ceiling on the calculated channels' forward rate per second at 200, 300 and 400 °C": {"ωB97M-V": [-48.3, -38.7, -32.0], "PBE0-D3(BJ)": [-49.1, -39.4, -32.5], "r²SCAN-D4": [-51.4, -41.2, -34.1], "ωB97M(2)": [-47.9, -38.4, -31.7], "CCSD(T)": [-45.8, -36.6, -30.2]}}, "NH3": {"fastest_at_400_°C": "NH3 → NH2 + H", "log10 of a ceiling on the calculated channels' forward rate per second at 200, 300 and 400 °C": {"ωB97M-V": [-38.2, -29.6, -23.6], "PBE0-D3(BJ)": [-36.8, -28.6, -22.7], "r²SCAN-D4": [-36.3, -28.1, -22.3], "ωB97M(2)": [-38.4, -29.8, -23.8], "CCSD(T)": [-37.9, -29.4, -23.5]}}}}, "simulated_growth": {"about": "Simulated every 25 °C. Growth is the metal's atoms a nm² in the last cycle, and counts from 0.15. It's unlimited, as in chemical vapour deposition, if it's over 30 or if a dose of the precursor by itself still deposits over a quarter as much after 200 to 1,900 s of it, on the shared steps, which lack any traps or routes that this cycle's add. That deposit may then still be changing, by tenfold or more. What one reactant deposits otherwise is named at about that share, and etching is a net loss of the metal. Such rates assume an endless supply of gas. Self-limited growth needn't be saturated, since the cycle may clear the residues that stop a reactant by itself. A window is where growth is self-limited, the metal's share of the deposit is within 9 at.% of the film's, the precursor doesn't go on depositing with its residues, and no foreign solid is named. One is named only if it's favoured at the end of every dose (in unlimited growth, of the precursor's), among the elements and the incomplete set of compounds, nearly all binary, that were calculated. The face also has to hold over one atom a nm² of each of its foreign elements, even if only in whole ligands, so a solid may be favoured within a window too. Of several, the one that gains most for each of its atoms is named, though another may be more stable. Where the cycles swing, and no solid passes that test in all of them, one that passes it in over half of them is named. All four functionals put every checked deposition from a halide, a carbonyl or RuO4 too far uphill, by about half of its enthalpy's mean size, so a lack of growth, or etching, may be false even where they agree.", "doubt": "The precursor's carbon has no sink in the model's main runs, so any that stays shuts the face, and limits the growth by assumption. A lack of deposition by the precursor alone, or a window's upper end, is therefore no sign that it's stable. In the other limit, if its carbon can also become graphite with no barrier, which may be too easy, the precursor alone first goes on depositing at 100 °C in rev-vdW-DF2. Only bare C atoms and chains become graphite, so any other fragments can jam the face, and delay that by over 100 K. At 75 °C in rev-vdW-DF2; 100 °C in r²SCAN+rVV10 the cycles don't settle, but swing, and their mean is given. Such swings need the model's uniform layer, and may not be real. Near or below the simulated amounts of O*, DFT's layers rebuild the face or react, so their saturation is unsure, and a real face may go on reacting. Whether rev-vdW-DF2 has a window rests on which adsorbates are assumed to crowd each other.", "rev-vdW-DF2": {"outcomes": {"50 to 75 °C": "no growth of W, with solid W17O47 favoured", "100 to 175 °C": "self-limited growth, with solid W17O47 favoured", "200 to 650 °C": "self-limited growth"}, "°C": [100, 150, 200, 250, 300, 350, 400], "W in a cycle": [2.8, 2.8, 2.7, 2.6, 2.7, 2.8, 2.8], "W from the precursor alone, with no sink for its carbon": [0, 0, 0, 0, 0, 0, 0], "W from the precursor alone, if its residues can form solids, and its carbon graphite, with no barrier": [0.99, 6.3, 6.4, 5.9, 5.5, 5.4, 5.5], "where_the_layer_swings_from_cycle_to_cycle_so_that_the_last_ones'_mean_is_given": "75 °C", "C left in broken ligands by its first dose": [14, 14, 13, 13, 14, 14, 14], "at_75_°C_where_the_cycles_give_no_growth": {"left_on_each_nm2": {"O*": 19, "H*": 11, "CHCHO*": 4.0, "CHCO*": 1.4}}}, "r²SCAN+rVV10": {"outcomes": {"50 °C": "self-limited growth, with solid W17O47 favoured", "75 to 100 °C": "no growth of W, with solid W17O47 favoured", "125 to 225 °C": "self-limited growth, with solid W17O47 favoured", "250 °C": "self-limited growth, with solid WO2 favoured", "275 to 650 °C": "self-limited growth"}, "°C": [100, 150, 200, 250, 300, 350, 400], "W in a cycle": [0.086, 2.8, 2.7, 2.8, 2.8, 2.8, 2.8], "W from the precursor alone, with no sink for its carbon": [0, 0, 0, 0, 0, 0, 0], "W from the precursor alone, if its residues can form solids, and its carbon graphite, with no barrier": [0.026, 2.0, 8.6, 8.2, 7.7, 7.4, 7.4], "where_the_layer_swings_from_cycle_to_cycle_so_that_the_last_ones'_mean_is_given": "100 to 125 °C", "C left in broken ligands by its first dose": [14, 14, 14, 14, 14, 14, 14]}, "optB88-vdW": {"outcomes": {"50 to 250 °C": "self-limited growth, with solid W17O47 favoured", "275 to 650 °C": "self-limited growth"}, "°C": [100, 150, 200, 250, 300, 350, 400], "W in a cycle": [2.6, 2.8, 2.7, 2.6, 2.7, 2.8, 2.8], "W from the precursor alone, with no sink for its carbon": [0, 0, 0, 0, 0, 0, 0], "W from the precursor alone, if its residues can form solids, and its carbon graphite, with no barrier": [0.73, 4.9, 5.8, 5.2, 4.7, 4.4, 4.3], "where_the_layer_swings_from_cycle_to_cycle_so_that_the_last_ones'_mean_is_given": "50 °C", "C left in broken ligands by its first dose": [13, 14, 13, 13, 14, 14, 14]}, "RPBE": {"outcomes": {"50 to 150 °C": "no growth of W, with solid WO3 favoured", "175 °C": "no growth of W, with solid W17O47 favoured", "200 °C": "no growth of W, with solid WO3 favoured", "225 to 250 °C": "no growth of W, with solid W17O47 favoured", "275 °C": "no growth of W, with solid WO3 favoured", "300 to 500 °C": "no growth of W, with solid W17O47 favoured", "525 to 650 °C": "no growth of W"}, "°C": [100, 150, 200, 250, 300, 350, 400], "W in a cycle": [0, 0, 0, 0, 0, 0, 0], "W from the precursor alone, with no sink for its carbon": [0, 0, 0, 0, 0, 0, 0], "W from the precursor alone, if its residues can form solids, and its carbon graphite, with no barrier": [0, 0, 0, 0, 0, 0, 0], "C left in broken ligands by its first dose": [0, 0, 0, 0, 0, 0, 0.0089], "at_400_°C_where_the_cycles_give_no_growth": {"left_on_each_nm2": {"O*": 14}, "most_limiting_step": "W(CH3)6* → W(CH3)5* + CH3*, in the dose and purge of W(CH3)6. Its barrier on the bare face is 0.17 eV. Made ten times faster both ways, it raises the growth a few cycles later from 0.0015 to 0.014, the most of 21 tried that pile up no residue. Over the last 20 of 200 more cycles the mean growth is 0.014 with that haste, and 0.0015 without."}}, "rev-vdW-DF2, if every adsorbate crowds every other": {"50 to 150 °C": "no growth of W, with solid W17O47 favoured", "175 °C": "no growth of W, with solid C favoured", "200 to 650 °C": "no growth of W, with solid W17O47 favoured"}}, "one_simulated_cycle": {"about": "Cycle 3 of rev-vdW-DF2's simulation at 300 °C, on each nm². Only the largest amounts are given.", "doses": [{"dose": "W(CH3)6", "gases_given_off_less_taken_up": {"H2(g)": 25, "W(CH3)6(g)": -2.7, "CO2(g)": 2.7, "CO(g)": 0.013, "CH4(g)": 0.01}, "left_after_its_purge": {"O*": 14, "C2*": 6.6, "C*": 0.56}}, {"dose": "O2", "gases_given_off_less_taken_up": {"O2(g)": -16, "CO2(g)": 14}, "left_after_its_purge": {"O*": 19}}, {"dose": "NH3", "gases_given_off_less_taken_up": {"O2(g)": 0.0058}, "left_after_its_purge": {"O*": 19}}]}, "simulated_window_up_to_400_°C": {"rev-vdW-DF2": "200 to 400 °C", "r²SCAN+rVV10": "275 to 400 °C", "optB88-vdW": "275 to 400 °C", "RPBE": "none", "agreement": "The functionals disagree on whether there is one.", "rev-vdW-DF2, if every adsorbate crowds every other": "none", "what the precursor's own deposition leaves of each window if its carbon can also become graphite with no barrier": {"rev-vdW-DF2": "none", "r²SCAN+rVV10": "none", "optB88-vdW": "none"}, "caveat": "Within rev-vdW-DF2's window, a long dose of the precursor by itself favours solid C. It might go on decomposing on that solid, which the model can't show, so a real window may end far lower.", "solids_within_a_cycle": "At 300 °C rev-vdW-DF2 favours solid C after W(CH3)6, by 0.58 eV an atom; and W17O47 after O2, by 1.75 eV an atom; and W17O47 after NH3, by 1.47 eV an atom. The model keeps such atoms on top, for another dose to remove, so a real film may be less pure, or that solid.", "self-limited growth, without the window's other conditions": {"rev-vdW-DF2": "100 to 400 °C", "r²SCAN+rVV10": "50 and 125 to 400 °C", "optB88-vdW": "50 to 400 °C", "RPBE": "none"}}}